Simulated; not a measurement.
{"formula": "TlCoNbSe3", "space_group": "P2_1/m", "property": "refractive index and optical absorption", "method": {"name": "r²SCAN by independent particles, moved to HSE06's gap, without excitons, local fields, phonons or spin–orbit coupling", "program": "dft", "known_error": "We have no test on magnets, and in our tests on 54 other crystals with direct gaps over 1.2 eV, it missed the refractive index measured below the gap by 3% on average."}, "notes": ["Spin–orbit coupling, which is left out, may change the gap and this spectrum.", "HSE06 can open a false gap in a magnetic chalcogenide, pnictide or intermetallic compound of V, Cr, Fe, Co or Ni that is really a metal, or make a real gap far too wide: in one of our tests three times the measured one.", "The onsets share the error of HSE06's gap. In our tests on 44 magnetic insulators of 3d metals, HSE06 missed the measured gap, mostly an edge of absorption, by 0.7 eV on average, and was usually too wide.", "The remaining notes are on the crystal's structure and ground state.", "r²SCAN's large moments can open a gap in a chalcogenide or pnictide of Fe, Co or Ni that is really a metal, as FeSe is, though a real gap may also be over twice as wide.", "r²SCAN can choose the wrong magnetic order, or give one to a crystal that really has none.", "r²SCAN puts the magnetic metals Cr, Fe and Co too low in energy beside many of their compounds, so this crystal's energy above the hull may be too high."], "caution": "Some of these results are doubtful; see the notes after them.", "values": {"refractive_index_at_long_wavelengths": 3.63, "electronic_permittivity": 13.2, "refractive_index_at_589_nm": 3.84, "refractive_index_at_589_nm_by_polarisation": {"along b": 3.49, "perpendicular to the bc plane": 3.68, "along c": 4.35}, "birefringence_at_long_wavelengths": 0.56, "birefringence_at_589_nm": 0.859, "abbe_number": null, "onset_of_direct_absorption_at_1_per_μm_eV": 0.93, "onset_above_band_gap_eV": 0.07, "onset_of_direct_absorption_at_10_per_μm_eV": 1.15, "direct_absorption_at_589_nm_per_μm": 24, "efficiency_of_an_ideal_solar_cell_0.5_μm_thick_by_direct_absorption_percent": 27.1}, "structure": {"cell": {"a": 8.306, "b": 3.645, "c": 9.956, "beta": 112.2}, "sites": [["Tl", "2e", 0.0119, 0.25, 0.211], ["Co", "2e", 0.4756, 0.25, 0.8928], ["Nb", "2e", 0.531, 0.25, 0.3186], ["Se", "2e", 0.2414, 0.25, 0.6642], ["Se", "2e", 0.319, 0.25, 0.0567], ["Se", "2e", 0.669, 0.25, 0.6164]], "relaxed_in": "r²SCAN", "starting_structure": "a calculated one from the Alexandria database"}, "ground_state": {"method": "r²SCAN", "program": "dft", "energy_above_hull_meV_per_atom": 20, "magnetic_order": "antiferromagnetic"}, "notes_on_the_results": {"notes": ["Every transition is moved up by 0.70 eV, which makes the least direct gap 0.93 eV, as in HSE06. The band gap in HSE06 is 0.86 eV, and without phonons nothing is absorbed between the two.", "The transition across r²SCAN's least direct gap is weak: its Kane energy 2|p|²/m is 0.15 eV, as a mean over polarisations. The first transition at that point whose mean Kane energy is 1 eV or more lies 2.14 eV higher.", "Some polarisation reaches 1 per μm at 0.93 eV, and at 1.05 eV all of them do, a spread of 0.12 eV. The first polarisation lies at 8° from a and the last nearly perpendicular to the ab plane, 89° apart.", "Up to 8 eV, the mean ε₂, smoothed by 0.1 eV, has peaks of 12 at 3.4 eV and 10 at 5.8 eV.", "Light of 589 nm lies above the direct gap, so the index there is the real part of a complex one, which we haven't tested and which can change fast with the wavelength. The mean index doesn't rise from 656 nm to 486, where it is 3.73 and 3.56, so it has no Abbe number.", "The mean indices, the absorption, its onsets and the efficiency are from n and k averaged over the three principal polarisations, whose permittivities are the eigenvalues of the complex tensor. The electronic permittivity is the mean of those eigenvalues in the static limit, and so needn't be the mean index squared. At 589 nm the three polarisations have indices of 3.49, 3.68 and 4.35, and coefficients 4πk/λ of 34, 9.4 and 28 per μm. The onsets that are given for single polarisations are for linear ones, which needn't be these. Where the polarisations differ much, a real film or powder can be far from their mean, depending on its grains' size and orientation.", "Sunlight (AM1.5G) offers 52.2 mA/cm² above the band gap of 0.86 eV, of which a film 500 nm thick on a mirror, with no reflection at its front, absorbs 51.5 by direct transitions. With only the radiative loss of a perfect absorber with that gap, a film's efficiency would be 27.1%. That is as uncertain as the absorption near the edge.", "The shift exceeds the gap that it corrects, so the strength of the absorption near the edge is uncertain. Where that absorption is strong, the index is uncertain too, even at long wavelengths. In a magnet one shift for all transitions is crude, and those within an ion's own shell, which colour many such crystals, are missing. With Tl, spin–orbit coupling could lower the edge by anything from almost nothing to about 1.2 eV, and no value from this spectrum is corrected for that. If p, d or f levels of Tl form a band edge, spin–orbit coupling mixes them, which can brighten a weak or forbidden transition, though not one that parity forbids, and can shrink the spread between polarisations.", "The remaining notes are on the crystal's structure and ground state.", "The ground state's band edges weren't searched for again with spin–orbit coupling, so its gap with that may be too wide."]}, "run_times": {"this_property": ["HSE06 single point with band energies, 3 runs (24 atoms, 18 k-points, spin-polarised): from 2.3 min to 2.5 min (both of those: bands at 9 k-points) on 32 vCPUs (Intel Xeon), summing to 7.1 min.", "PBEsol+U single point, 2 runs (24 atoms, 6 k-points, spin-polarised): 20 to 22 s each on 4 vCPUs (Intel Xeon).", "PBEsol+U search for the lowest filling of the orbitals (24 atoms, 6 k-points, spin-polarised, light settings): 14 min on 4 vCPUs (Intel Xeon).", "r²SCAN single point with independent-particle optics (24 atoms, 160 k-points, 80-point k-mesh for the optics, 325 bands, k·p interpolation between the k-points, spin-polarised): 6.6 min on 16 vCPUs (Intel Xeon).", "r²SCAN single point with independent-particle optics (24 atoms, 160 k-points, 1 k-point for the optics, 70 empty bands, spin-polarised): 5.3 min on 16 vCPUs (Intel Xeon).", "Together these used 7.9 vCPU-hours."]}}